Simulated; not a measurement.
{"formula": "Bi2Te3", "space_group": "R3m", "property": "refractive index and optical absorption", "method": {"name": "r²SCAN with spin–orbit coupling, by independent particles, with the shift that would give HSE06's gap without the coupling, and without excitons, local fields or phonons", "program": "dft", "known_error": "In our tests it missed 15 measured gaps of compounds of Tl, Pb or Bi by 0.4 eV on average, mostly too low, and eight refractive indices were 4% too high."}, "notes": ["Each transition is smeared by 0.1 eV, which limits how well an onset is placed.", "The remaining notes are on the crystal's structure and ground state.", "The ground state's two gaps alone don't show whether spin–orbit coupling has inverted the bands.", "Without spin–orbit coupling, the gap in r²SCAN+rVV10 of a compound of Pb, Bi or Po can be far wider than the real one, as it is in PbTe and Bi₂Te₃.", "With spin–orbit coupling a gap in r²SCAN+rVV10 is usually too narrow, unless the bands are inverted, so it needn't be nearer the real one than the gap without."], "caution": "Some of these results are doubtful; see the notes after them.", "values": {"refractive_index_at_long_wavelengths": 5.47, "electronic_permittivity": 30.0, "refractive_index_at_589_nm": 4.49, "refractive_index_at_589_nm_by_polarisation": {"across c": 4.1, "along c": 5.17}, "birefringence_at_long_wavelengths": 0.432, "birefringence_at_589_nm": 1.065, "abbe_number": null, "onset_of_direct_absorption_at_1_per_μm_eV": 0.39, "onset_above_band_gap_eV": 0.05, "onset_of_direct_absorption_at_10_per_μm_eV": 1.0, "direct_absorption_at_589_nm_per_μm": 81, "efficiency_of_an_ideal_solar_cell_0.5_μm_thick_by_direct_absorption_percent": 6.9}, "measured": ["Measured on Bi2Te3 (R-3m): electronic permittivity 50 (single crystal, along c, infrared optics).", "Measured on Bi2Te3 (R-3m): electronic permittivity 50 (along c).", "Measured on Bi2Te3 (R-3m): refractive index 9.2 (single crystal, at 11000 nm, 118 K, infrared).", "Measured on Bi2Te3 (phase not stated): refractive index 9.2 (single crystal, in the basal plane, over 8-14 um wavelength).", "Measured on Bi2Te3 (R-3m): refractive index 9 (at 15000 nm).", "Measured on Bi2Te3 (phase not stated): refractive index 9.2 (mean over infrared transmission region)."], "structure": {"cell": {"a": 4.371, "c": 32.135}, "sites": [["Bi", "3a", 0, 0, 0], ["Bi", "3a", 0, 0, 0.13], ["Te", "3a", 0, 0, 0.2799], ["Te", "3a", 0, 0, 0.5169], ["Te", "3a", 0, 0, 0.7318]], "relaxed_in": "r²SCAN+rVV10", "starting_structure": "a calculated one from the Alexandria database"}, "ground_state": {"method": "r²SCAN+rVV10", "program": "dft", "energy_above_hull_meV_per_atom": 10, "magnetic_order": "none"}, "notes_on_the_results": {"notes": ["Every transition is moved up by 0.12 eV, which without the coupling would make the least direct gap 0.72 eV, as in HSE06. The coupling narrows r²SCAN's least direct gap by 0.33 eV, to 0.28 eV, which the shift makes 0.39 eV. It narrows r²SCAN's band gap by 0.38 eV, and the same change turns the 0.72 eV in HSE06 into 0.34 eV.", "The polarisations' onsets lie close together: their spread, from where one reaches 1 per μm to where all do, is 0.03 eV.", "Up to 7 eV, the mean ε₂, smoothed, has a peak of 34 at 1.9 eV.", "Light of 589 nm lies above the direct gap, so the index there is the real part of a complex one, which we haven't tested and which can change fast with the wavelength. The mean index doesn't rise from 656 nm to 486, where it is 5.09 and 3.31, so it has no Abbe number.", "Sunlight (AM1.5G) offers 67.9 mA/cm² above the band gap of 0.34 eV, of which a film 500 nm thick on a mirror, with no reflection at its front, absorbs 66.9. With only the radiative loss of a perfect absorber with that gap, a film's efficiency would be 6.9%.", "Without the coupling, by the same functional and shift, absorption would reach 1 per μm at 1.22 eV, which is 0.50 eV above its band gap of 0.72 eV; at 589 nm the absorption would be 60 per μm and the index 6.56; a film's efficiency would be 17.7%.", "Local fields would lower the index and the absorption most for light polarised perpendicular to its layers. In our tests on four layered semiconductors, that index less the one within the layers was 0.2 to 0.6 too high, so a large birefringence may be half the real one, and a small one many times too small or of the wrong sign. The coupling could be strong enough here to have inverted the bands, which this crystal's symmetry wouldn't show. If it has, this isn't an ordinary insulator's spectrum.", "The remaining notes are on the crystal's structure and ground state.", "The crystal lies 10 meV per atom above another structure of this formula, a measured one (COD 9012064) in space group R-3m."]}, "run_times": {"this_property": ["r²SCAN single point, 2 runs (5 atoms): 7 s (64 k-points) and 17 s (338 k-points) on 4 vCPUs (Intel Xeon).", "r²SCAN single point with band energies, 2 runs (5 atoms, 144 k-points): 10 s (bands at 8 k-points) and 32 s (bands at 94 k-points) on 4 vCPUs (Intel Xeon).", "HSE06 single point with band energies (5 atoms, 100 k-points, bands at 3 k-points): 59 s on 16 vCPUs (Intel Xeon).", "r²SCAN+SOC single point with band energies (5 atoms, 100 k-points, with a search for the band edges): 2.0 min on 16 vCPUs (Intel Xeon).", "r²SCAN+SOC ground state and band symmetries (5 atoms, 6×6×6 k-mesh): 33 s on 16 vCPUs (Intel Xeon).", "r²SCAN+SOC single point with independent-particle optics (5 atoms, 392 k-points, 3,136-point k-mesh for the optics, 62 empty bands): 7.7 min on 16 vCPUs (Intel Xeon).", "r²SCAN single point with independent-particle optics (5 atoms, 392 k-points, 3,136-point k-mesh for the optics, 31 empty bands): 70 s on 16 vCPUs (Intel Xeon).", "r²SCAN single point with independent-particle optics (5 atoms, 242 k-points, 31 empty bands): 5.1 min on 4 vCPUs (AMD EPYC).", "Together these used 3.7 vCPU-hours."]}}